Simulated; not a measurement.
{"property": "adsorption energy", "adsorbate": "aniline", "adsorbate_name": "aniline", "adsorbate_formula": "C6H7N", "surface": "bare NiSi(010), in the setting Pnma, whose b is the shortest axis", "series": ["Adsorption of ammonia and the primary amines, RNH2, on bare NiSi(010), in the setting Pnma, whose b is the shortest axis, changing the group R", "Adsorption of substituted benzenes on bare NiSi(010), in the setting Pnma, whose b is the shortest axis, changing the substituent", "Adsorption of aniline on bare silicides and aluminides, changing the compound"], "definition": "The energy of the slab with one adsorbate, less those of the relaxed clean slab and the free adsorbate, so that a negative one means binding. It has no zero-point, thermal or spin–orbit term.", "method": "Plane-wave PAW DFT, with a dipole correction and Gaussian smearing of 0.2 eV, extrapolated to none. r²SCAN+rVV10 relaxed the slabs at a cutoff of 570 eV with a shifted 2×2 mesh, and their energies are single points with a shifted 3×3 mesh. rev-vdW-DF2 and vdW-DF2 each relaxed the lowest structure and its references again, with no search of its own (so a looser form may be lower in it) and with the slab scaled to its own lattice, at 510 eV (570 for vdW-DF2). The free adsorbate is in a box, at Γ with 0.01 eV of smearing, relaxed from a conformer that the learned potential OrbMol chose. The DFT code's cutoffs are the middle of a smooth edge, and its single points have its search for lower electronic states. The slab's runs have no spin.", "slab": "The slab was cut from the bulk crystal, with 5 atomic layers. The lowest 2 are held at the bulk's places. Its cell has 40 Ni and 40 Si, and one adsorbate on one side, which is 0.89 per nm².", "search": "The learned potential PET-MAD with D3 and another learned potential proposed poses from 240 starts and 64 further moves. DFT took a few steps in 10 trials, and went on to relax 3. The search was for the whole molecule, and didn't look for its reactions, whose products may lie much lower. Starts were put in contact, so a barrier may lie between the gas and a structure here.", "known_errors": "This sort of face wasn't checked against measurements. On others r²SCAN+rVV10 mostly bound small adsorbates too strongly, with mean errors of 23% for atoms, radicals and CO on bare metals, 31% for other molecules there and 41% on bare conducting compounds. Against the RPA on its own structures, on Cu, Ru, Mo and TiN, r²SCAN+rVV10 bound molecules more strongly by 0.42 eV on average (44%, in 38 cases), and atoms and radicals by 0.45 eV (12%, in 17). rev-vdW-DF2 did so by 21% and 13%. In 70 random cases, two searches that were at least as thorough as this one differed by over 0.05 eV in five (by up to 1.2 eV, or about 50%), and in a sixth only one of them found a minimum with the molecule whole. So a lower structure is missed in a few per cent or more. In 25 cases, 1.3 to 2 times the area moved the energy by 0.02 eV on average (1%), and 0.19 at most. On ten metallic faces two more held layers moved CO's and O's energies by 0.06 eV on average (2%), and by 0.13 at most.", "notes": ["This five-layer slab takes a (1×2) distortion of up to 0.5 Å, which is calculated and not a measured one, and an adsorbate can change it.", "The energies here count from a higher, metastable form."], "doubts": ["Some of these results are doubtful; see the notes after them."], "adsorption_energy_eV": {"r²SCAN+rVV10": -2.29, "rev-vdW-DF2": -1.9, "vdW-DF2": -0.14}, "agreement": "The 3 functionals agree on the sign. They span 2.15 eV, or 94% of r²SCAN+rVV10's value.", "in_r²SCAN+rVV10": {"geometry": {"about": "A bond here is a distance within 0.4 Å of the sum of two covalent radii, or 0.3 Å with H.", "binding": "2 of its C are each bonded to 1 Ni of the surface; 3 of its C are each bonded to 1 Si of the surface.", "bonds_to_the_surface": {"adsorbate C (which had bonds to 2 C and 1 H) to surface Ni": {"ang": [2.11, 2.21], "bond_index_ICOBI": [0.23, 0.23]}, "adsorbate C (which had bonds to 2 C and 1 H) to surface Si": {"ang": [2.01, 2.02, 2.05], "bond_index_ICOBI": [0.63, 0.62, 0.74]}}, "height_of_its_lowest_C_over_the_outermost_Ni_and_Si_ang": 1.79, "its_most_changed_bonds_free_and_adsorbed_ang": {"C–C": [[1.386, 1.54], [1.386, 1.5], [1.39, 1.495], [1.399, 1.456]], "C–N": [[1.39, 1.335]], "C–H": [[1.084, 1.098], [1.085, 1.092], [1.085, 1.09], [1.082, 1.086]]}, "largest_move_in_the_slab_but_for_H_ang": {"Si": 0.34}, "shortest_distance_to_its_periodic_images_ang": 5.54}, "parts_of_the_energy_eV": {"straining_the_slab": 0.48, "straining_the_adsorbate": 3.01, "between_its_periodic_images_without_the_slab": 0.0, "joining_the_two_in_those_shapes": -5.78}, "rVV10's_term_within_the_whole_eV": -0.65, "bader_charges_e": {"net_on_the_adsorbate's_atoms": -1.3, "at_its_closest_bonds_before_and_after": {"surface Si": [0.27, 0.78], "adsorbate C (which had bonds to 2 C and 1 H)": [-0.01, -0.12], "surface Ni": [-0.53, -0.29]}}, "dipole_of_the_free_adsorbate_debye": 1.7, "work_function_clean_and_covered_eV": [4.81, 3.69], "d_band_centre_of_the_clean_site_from_the_fermi_level_eV": {"Ni": -1.97}, "other_relaxed_structures": [{"binding": "3 of its C are each bonded to 1 Si of the surface; 2 of its C are each bonded to 1 Ni of the surface.", "closest_bonds": ["adsorbate C (which had bonds to 2 C and 1 H) to surface Si, 1.98 Å", "adsorbate C (which had bonds to 2 C and 1 H) to surface Ni, 2.14 Å"], "energy_from_the_same_zero_eV": -2.12}, {"binding": "2 of its C are each bonded to 1 Si of the surface; its N is bonded to 1 Si of the surface.", "closest_bonds": ["adsorbate C (which had bonds to 2 C and 1 H) to surface Si, 1.97 Å", "adsorbate C (which had bonds to 2 C and 1 H) to surface Si, 1.97 Å"], "energy_from_the_same_zero_eV": -1.88}], "structure": {"about": "In Å, from the slab's nearest atom, with z along the outward normal.", "cell_ang": [[10.179, 0.0, 0.0], [0.0, 11.095, 0.0], [0.0, 0.0, 28.0]], "adsorbate": ["N 1.98 0.14 2.55", "C 1.34 -0.97 2.17", "C -0.07 -0.87 1.81", "C -0.94 -2.14 1.80", "C -0.14 -3.39 1.99", "C 1.23 -3.43 2.14", "C 2.08 -2.20 2.03", "H 3.00 0.14 2.53", "H 1.55 1.04 2.38", "H -0.55 -0.07 2.38", "H -1.65 -2.07 2.64", "H -0.71 -4.26 2.31", "H 1.70 -4.31 2.57", "H 2.99 -2.22 2.62"], "nearest_atoms_of_the_slab": ["Si 0.00 0.00 0.00", "Si 2.54 -2.57 0.10", "Si -2.18 -2.54 0.21", "Ni 0.88 -4.15 0.19", "Ni -1.58 -4.88 -0.11", "Ni 0.93 2.23 -0.11", "Ni 3.49 1.44 0.00", "Ni -1.64 1.55 -0.04", "Si 5.21 0.04 0.13", "Ni 3.52 -4.73 -0.12", "Si 0.18 -6.40 -0.05", "Si -0.52 -3.26 -1.44", "Ni -1.48 -0.99 -1.44", "Ni 1.05 -1.60 -1.43", "Si 2.78 3.64 0.01", "Si 1.96 0.60 -1.41", "Ni 3.61 -0.98 -1.34"]}}, "as_the_other_functionals_relaxed_it": {"rev-vdW-DF2": {"lattice_longer_by_percent": 0.9, "binding": "2 of its C are each bonded to 1 Ni of the surface; 3 of its C are each bonded to 1 Si of the surface. Within the slab 2 Ni–Si bonds formed.", "bond_from_its_C_to_Ni_ang": 2.12, "clean_slab's_largest_move_from_r²SCAN+rVV10's_scaled_one_ang": 0.5}, "vdW-DF2": {"lattice_longer_by_percent": 4.0, "binding": "3 of its C are each bonded to 1 Si of the surface; 1 of its C is bonded to 1 Ni of the surface.", "bond_from_its_C_to_Si_ang": 2.06, "clean_slab's_largest_move_from_r²SCAN+rVV10's_scaled_one_ang": 0.5}}, "orbital_levels_from_the_vacuum_eV": {"about": "An empty level within 1.2 eV of the vacuum is left out.", "r²SCAN+rVV10": {"free_adsorbate": {"highest_filled": -5.13}}}, "notes_on_the_results": {"doubts": ["In rev-vdW-DF2 an atom of the slab far from the adsorbate moved by 0.4 Å, so that value may depend on the size of the cell, and compare two forms of the slab."]}, "runs_below": "They are those on the slab with its adsorbate, and any that ran out of memory. The references' had like inputs, and are left out with their warnings. The first steps were stopped after six on purpose, which the DFT code can call a failure.", "run_times": ["relaxations with a learned potential, and not DFT (94 atoms): 51 s on one shared H100.", "search for poses with the learned potential PET-MAD-S 1.6.0 and D3 (94 atoms): 1,573 s on 16 vCPUs (AMD EPYC).", "r²SCAN+rVV10 first steps from several poses in the DFT code, 3 runs (94 atoms): 514 to 868 s each on 8 vCPUs (AMD EPYC).", "r²SCAN+rVV10 relaxation, 3 runs (94 atoms): 204 to 304 s each on 8 vCPUs (AMD EPYC).", "run in the DFT code that needed more memory: 511 s on 8 vCPUs (AMD EPYC).", "r²SCAN+rVV10 single point (94 atoms): 452 s on 16 vCPUs (AMD EPYC).", "r²SCAN+rVV10 single point, 2 runs (94 atoms): 395 to 436 s each on 8 vCPUs (AMD EPYC).", "rev-vdW-DF2 relaxation (94 atoms): 269 s on 8 vCPUs (AMD EPYC).", "rev-vdW-DF2 single point (94 atoms): 146 s on 8 vCPUs (AMD EPYC).", "vdW-DF2 relaxation (94 atoms): 432 s on 8 vCPUs (AMD EPYC).", "vdW-DF2 single point (94 atoms): 112 s on 8 vCPUs (AMD EPYC)."]}